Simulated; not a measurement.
{"formula": "Ba2Pd6ZnSn", "space_group": "C2/m", "property": "optical response and colour of a metal", "method": {"name": "r²SCAN", "program": "dft", "known_error": "In our tests on 21 metals, its reflectance near 633 nm missed the measured one by 4 percentage points in the median, but by 19 to 28 in copper, TiN and AuAl₂, and in an earlier test by 38 in VN."}, "notes": ["The spectrum is that of independent particles, without local fields or spin–orbit coupling. The free electrons' damping isn't calculated, but taken as 0.1 eV. The transitions between bands are smeared by 0.1 eV, and their lifetimes, which would smooth peaks and dips, are left out.", "A reflectance is a flat surface's at normal incidence, and the colour is that of its mirror reflection in daylight. They and ε are means over polarisations. The film is free-standing and has that mean ε, and the sunlight is AM1.5G. The sphere is far smaller than the wavelength, and a value for a range is a mean over photon energy.", "The lowest plasmon is taken as the first energy at which ε₁ rises through zero with an ε₂ under 2, or under 5 if that zero is sharp. The strongest peak of energy loss can lie far higher. Over 8 eV ε₁ often grazes zero, so the plasmon can be many eV wide, and another zero could have counted. Its energy hasn't been tested against measurement."], "structure": {"cell": {"a": 12.547, "b": 5.684, "c": 8.616, "beta": 132.14}, "sites": [["Ba", "4i", 0.2588, 0, 0.7127], ["Pd", "4i", 0.247, 0, 0.1022], ["Pd", "8j", 0.0214, 0.2422, 0.772], ["Zn", "2a", 0, 0, 0], ["Sn", "2d", 0, 0.5, 0.5]], "relaxed_in": "r²SCAN", "starting_structure": "a calculated one from the Alexandria database"}, "values": {"unscreened_plasma_energy_of_free_electrons_eV": 3.08, "least_unscreened_plasma_energy_over_polarisations_eV": 2.58, "polarisation_of_plasmon_and_onset": "in the direction in which the crystal conducts best", "lowest_plasmon_eV": 8.68, "interband_onset_eV": null, "reflectance_percent": {"450 nm": 54, "550 nm": 52, "633 nm": 51, "650 nm": 51}, "permittivity_at_633_nm": {"ε1": 2.1, "ε2": 19}, "interband_ε2": {"0.5 eV": 38, "0.75 eV": 27, "1 eV": 21, "1.25 eV": 17, "1.5 eV": 20, "2 eV": 19, "3 eV": 10, "5 eV": 3.8}, "colour_CIELAB": {"L*": 78, "a*": -2, "b*": -1, "C*": 2}, "sunlight_absorbed_by_an_opaque_piece_percent": 47, "daylight_through_a_10_nm_film_percent": 25, "width_of_hyperbolic_range_eV": 0.0, "absorption_of_a_small_sphere_in_water_um2_per_um3": {"400 to 700 nm": 18, "700 to 1350 nm": 6.3}, "mean_interband_ε2_from_800_to_2500_nm": 23}, "ground_state": {"method": "r²SCAN", "program": "dft", "energy_above_hull_meV_per_atom": 64, "magnetic_order": "none"}, "notes_on_the_results": {"notes": ["The free electrons' plasma energy is 3.08 eV (3.4 at 26° from c, 3.1 along b and 2.6 at 16° from a). The plasmon is given for light polarised in the direction in which the crystal conducts best. That polarisation's ε₁ first rises through zero at 1.10 eV, but with an ε₂ of 19 that is too damped to count as a plasmon. The lowest zero that is sharp, or has little loss, is the plasmon at 8.68 eV.", "For light polarised in the direction in which the crystal conducts best, the ε₂ of the transitions between bands is already over 1 at 0.3 eV, the lowest energy that is looked at, so no onset is given. A clear window, in which it stays under 1 just above the plasmon, is looked for only where the plasmon lies under 5 eV.", "At 633 nm, by axis, ε is −1.5 + 21i at 53° from c, 3.2 + 18i along b and 4.6 + 19i at 11° from a. Depending on the polarisation, the reflectance runs from 49 to 55%, a contrast of 6 points.", "The absorption of a small sphere of it in water has no strong, clear peak between 0.5 and 5 eV, but rises to 92 μm² per μm³ by 5 eV. The sphere's plasmon needs ε₁ near −3.5 and a small ε₂.", "From 5.44 eV to 7.19 eV, ε₁ is negative for one polarisation and positive for another, and that is the widest of several such stretches. But to count as hyperbolic it has to be larger in size than ε₂ in both, and no such range is 0.05 eV wide. Within that stretch it comes nearest at 6.64 eV, where ε is −0.78 + 2.7i at 4° from c and 0.75 + 3.0i nearly perpendicular to the bc plane."]}, "run_times": {"this_property": ["r²SCAN single point with independent-particle optics (10 atoms, 288 k-points, 144-point k-mesh for the optics, 183 bands, k·p interpolation between the k-points): 89 s on 16 vCPUs (Intel Xeon)."]}}